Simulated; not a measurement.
{"formula": "BaAl2Se4", "space_group": "Cccm", "property": "lattice thermal conductivity", "of": {"temperature_K": 600}, "method": {"name": "the phonons' Boltzmann equation with three-phonon, four-phonon and isotope scattering, and wave-like tunnelling between branches, on forces from r²SCAN+rVV10", "program": "The DFT code, phono3py 4.13 and FourPhonon 1.3, with our own scripts for the force constants", "known_error": "In our test of r²SCAN near 300 K on 44 crystals that are bonded in three dimensions, it lay typically 13% above single crystals' measured values and 50% above polycrystals', and one in ten was off by a factor of 2."}, "notes": ["The crystal is taken as perfectly ordered, and any mixing of its elements on one kind of site, as in a solid solution, would usually lower the conductivity, and greatly if their masses differ widely.", "The conductivity is a mean over directions, for the perfect lattice as it is at 0 K, whether or not that survives to this temperature.", "The force constants were fitted to the forces in 100 randomly displaced supercells, with Born charges found by perturbation theory with r²SCAN.", "The strongest bonds set the cubic forces' share, which says little of a loosely held atom.", "The carriers' medians are weighted by the heat that each mode carries, and that of the free path needn't be the product of the other two. These medians follow whichever modes still carry the heat, so more scattering can raise them.", "The carriers' speed along a direction is only its part that way, and the figures that name no direction are of the mean.", "Branches are counted from the lowest at each wavevector.", "The phonons' mesh has 550 wavevectors, and a listed mode's share of the heat is that of all its equivalent wavevectors together. The modes nearest Γ also stand for the longer waves that the mesh misses, so their shares, and those of the lowest frequencies, depend on the mesh.", "Tunnelling between branches is in the conductivity, and is left out of the shares of the heat and of the medians.", "An element's sites are numbered in the order in which the structure lists them.", "Wavevectors q are in the reciprocal axes of the conventional cell.", "The remaining notes are on the crystal's structure and ground state.", "The gap in r²SCAN+rVV10 is typically 20 to 30% too narrow, by our tests."], "structure": {"cell": {"a": 6.192, "b": 11.353, "c": 11.385}, "sites": [["Ba", "4a", 0, 0, 0.25], ["Al", "8l", 0.0007, 0.2568, 0], ["Se", "8k", 0.25, 0.25, 0.1612], ["Se", "8l", 0.2404, 0.911, 0]], "relaxed_in": "r²SCAN+rVV10", "starting_structure": "a calculated one from the Materials Project"}, "values": {"conductivity_W_per_m_K": 1.3, "conductivity_by_axis_W_per_m_K": {"a": 2.2, "b": 1.0, "c": 0.84}, "isotopically_pure_conductivity_W_per_m_K": 1.3, "conductivity_in_100_nm_grains_W_per_m_K": 1.1, "conductivity_by_axis_within_one_100_nm_grain_W_per_m_K": {"a": 1.8, "b": 0.84, "c": 0.65}, "frequency_below_which_heat_is_carried_in_100_nm_grains_cm-1": {"50%": 51, "90%": 170}, "percent_of_heat_by_the_lowest_three_branches_in_100_nm_grains": 44, "lattice_thermal_diffusivity_mm2_per_s": 0.94, "isochoric_heat_capacity_MJ_per_m3_K": 1.42, "heat_carriers": {"median_free_path_nm": 9.2, "median_speed_km_per_s": 1.8, "median_lifetime_ps": 5.2, "percent_of_heat_capacity_that_carries_half_the_heat": 1.9}, "heat_carriers_along_the_best_direction": {"median_speed_km_per_s": 1.5, "median_lifetime_ps": 4.2, "percent_of_heat_capacity_that_carries_half_the_heat": 2.1}, "heat_carriers_along_the_worst_direction": {"median_speed_km_per_s": 1.4, "median_lifetime_ps": 8.3, "percent_of_heat_capacity_that_carries_half_the_heat": 0.33}, "frequency_below_which_heat_is_carried_cm-1": {"50%": 41, "90%": 159}, "percent_of_heat_by_frequency_cm-1": {"0 to 50": 58, "50 to 100": 23, "100 to 150": 7, "150 to 200": 4, "200 to 250": 0, "250 to 300": 0, "300 to 350": 2, "over 350": 5}, "percent_of_heat_by_branch": {"1": 18, "2": 20, "3": 16, "4": 5, "5": 5, "6": 2, "7 to 42": 34}, "modes_that_carry_the_most_heat": [{"branch": 3, "at": "q = (1/11, 0, 0)", "equivalent_wavevectors": 2, "frequency_cm-1": 22, "speed_km_per_s": 4.4, "lifetime_ps": 48, "percent_of_heat": 4.4}, {"branch": 3, "at": "q = (1/11, 0, 1/5)", "equivalent_wavevectors": 4, "frequency_cm-1": 28, "speed_km_per_s": 3.5, "lifetime_ps": 18, "percent_of_heat": 2.1}, {"branch": 1, "at": "q = (1/11, 0, 0)", "equivalent_wavevectors": 2, "frequency_cm-1": 10, "speed_km_per_s": 1.9, "lifetime_ps": 110, "percent_of_heat": 2.1}, {"branch": 2, "at": "q = (0, 0, 1/5)", "equivalent_wavevectors": 2, "frequency_cm-1": 12, "speed_km_per_s": 1.9, "lifetime_ps": 89, "percent_of_heat": 2.1}, {"branch": 2, "at": "q = (1/11, 1/5, 0)", "equivalent_wavevectors": 4, "frequency_cm-1": 18, "speed_km_per_s": 2.2, "lifetime_ps": 37, "percent_of_heat": 1.8}, {"branch": 2, "at": "q = (1/11, 0, 1/5)", "equivalent_wavevectors": 4, "frequency_cm-1": 18, "speed_km_per_s": 2.2, "lifetime_ps": 34, "percent_of_heat": 1.7}, {"branch": 3, "at": "q = (0, 1/5, 0)", "equivalent_wavevectors": 2, "frequency_cm-1": 20, "speed_km_per_s": 3.4, "lifetime_ps": 22, "percent_of_heat": 1.6}, {"branch": 2, "at": "q = (1/11, 1/5, 1/5)", "equivalent_wavevectors": 8, "frequency_cm-1": 22, "speed_km_per_s": 2.2, "lifetime_ps": 18, "percent_of_heat": 1.6}], "heat_capacity_weighted_anharmonic_linewidth_percent_of_frequency": 3.2, "cubic_forces_at_classical_thermal_displacements_percent_of_harmonic": 25, "four_phonon_percent_of_heat_carrying_phonons_scattering": 12, "tunnelling_percent_of_conductivity": 11}, "ground_state": {"method": "r²SCAN+rVV10", "program": "dft", "energy_above_hull_meV_per_atom": 0, "magnetic_order": "none"}, "notes_on_the_results": {"notes": ["The conductivity would be 14% higher without four-phonon scattering, and unchanged in the relaxation-time approximation.", "Our own correction for the longest sound waves, which phono3py's mesh samples poorly, gives 10% of the conductivity.", "The grains' walls are taken to scatter every phonon. The conductivity in grains includes 0.15 W/(m K) of tunnelling, which was calculated again with the walls' scattering added to the modes' widths. The values by axis within one grain include tunnelling.", "Tunnelling isn't calculated again for the mean values without four-phonon scattering and with one isotope of each element, but is held at 0.15 W/(m K).", "By the fitted force constants, the lowest optical mode at Γ is 32 cm⁻¹, with 71% of its kinetic energy on Ba and 29% on Se (14% on Se1 and 14% on Se2); and the lowest mode of the waves that double the cell, at q = (0, 0, 1/2), is 26 cm⁻¹, moving the atoms mostly along a, with 49% of its kinetic energy on Se (26% on Se2 and 23% on Se1) and 44% on Ba. Under 40 cm⁻¹ the fit can be off by tens of cm⁻¹, and can hide a weak instability. A mode can be low because its atoms are heavy, so these shares needn't show which atom is held most loosely.", "A separate calculation of its harmonic spectrum, by frozen waves, found no imaginary mode at its own wavevectors."]}, "run_times": {"this_property": ["Drawing of randomly displaced supercells: 1 s on 4 vCPUs (Intel Xeon).", "r²SCAN+rVV10 single point, 104 runs: from 8 s (42 atoms, 2×2×2 k-mesh) to 32 s (70 atoms, 8 k-points) on 16 vCPUs (AMD EPYC), summing to 30 min.", "r²SCAN DFPT permittivity and Born charges with their ground state (14 atoms, 24 k-points, further k-points of its own for the field's response): 32 s on 4 vCPUs (Intel Xeon 6975P-C).", "phono3py and FourPhonon, phonon Boltzmann transport with three-phonon scattering and randomly sampled four-phonon processes, after a fit of force constants to given forces (14 atoms, 550 three-phonon q-points): 4.6 min on 16 vCPUs (AMD EPYC).", "Together these used 9.1 vCPU-hours."]}}